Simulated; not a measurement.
{"formula": "RhSbS3", "space_group": "Pnma", "property": "self-trapping of a carrier as a small polaron", "of": {"carrier": "hole"}, "method": {"name": "r²SCAN supercell at one k-point, searched from several distortions in PBEsol, with the carrier's self-interaction avoided by taking its energy from an orbital of the distorted, neutral cell and its forces from a run with a twentieth of it", "program": "VASP 6.6.1, with our DFT code for the permittivities", "known_error": "In 34 cases in oxides and halides, of which only three were free holes, it agreed with measurement on whether a carrier traps itself."}, "notes": ["A starting distortion around a single atom was calculated for Rh, S and Sb. Much of the valence-band top lies on Rh.", "Only a few of the crystal's bonds and sites were distorted, so a trap elsewhere isn't ruled out.", "The values leave out spin–orbit coupling."], "caution": "The crystal's structure or ground state is in some doubt; see the notes after the results.", "values": {"trapping_energy_eV": 0.0}, "structure": {"cell": {"a": 8.754, "b": 3.666, "c": 12.498}, "sites": [["Rh", "4c", 0.1637, 0.25, 0.048], ["Sb", "4c", 0.0108, 0.25, 0.6697], ["S", "4c", 0.1745, 0.25, 0.4948], ["S", "4c", 0.2989, 0.25, 0.2109], ["S", "4c", 0.4952, 0.25, 0.6014]], "relaxed_in": "r²SCAN", "starting_structure": "a calculated one from the Alexandria database"}, "ground_state": {"method": "r²SCAN", "program": "our DFT code", "energy_above_hull_meV_per_atom": 12, "magnetic_order": "none"}, "notes_on_the_results": {"notes": ["The supercell has 60 atoms, and its images lie 9.5 Å apart. In that cell, at one mean-value k-point, away from Γ, VASP relaxed eight starting distortions with PBEsol, in which none bound the hole, and then the likeliest of them with r²SCAN. In r²SCAN, at that k-point, the undistorted cell's highest filled orbital is 48% on Rh, 36% on S and 15% on Sb, counting only what lies within spheres about the atoms.", "No self-trapped hole was found. From the likeliest starting structure it spread too far to count as localised in both functionals, even when the forces that it exerts on the atoms were artificially increased. So the trapping energy is given as 0. A large polaron, wider than the cell, isn't ruled out.", "The remaining notes are on the crystal's structure and ground state.", "Without spin–orbit coupling, a narrow gap in r²SCAN of a compound of Sb, Te, Hg or Tl can be too wide as well as too narrow."]}, "run_times": {"this_property": ["Our DFT code, r²SCAN single point (20 atoms, 30 k-points): 11 s on 4 vCPUs (Intel Xeon).", "Our DFT code, r²SCAN DFPT Γ-point phonons, permittivity and Born charges with their ground state (20 atoms, 60 k-points, further k-points of its own for the field's response): 1.9 min on 16 vCPUs (AMD EPYC)."]}}